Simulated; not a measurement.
{"formula": "Sr5Mo2N7", "space_group": "P-1", "property": "large polarons", "method": {"name": "r²SCAN, by Fröhlich's model and Feynman's solution of it, from the band masses, the Born charges and the vibrations at Γ", "program": "dft", "known_error": "In our tests on six simple semiconductors and halides, the electrons' coupling lay within 20% of the value that follows from measurements in five (listed by Devreese, arXiv:cond-mat/0004497) and was half of it in CuCl (whose measured phonon we took from memory), and holes, edges of d or f bands and compounds of Pb, Bi or Po weren't tested."}, "notes": ["Masses are in electron masses, at the polar phonons' energy from each band edge, and α is the Fröhlich coupling. The model leaves out short-range forces, which can trap a carrier whatever its α.", "Here k is in the reciprocal vectors of the cell that is given.", "The remaining notes are on the crystal's structure and ground state.", "The gap in r²SCAN is typically 20 to 30% too narrow, by our tests."], "caution": "Some of these results are doubtful; see the notes after them.", "structure": {"cell": {"a": 6.453, "b": 9.26, "c": 9.316, "alpha": 64.71, "beta": 83.38, "gamma": 89.38}, "sites": [["Sr", "2i", 0.0959, 0.2087, 0.4241], ["Sr", "2i", 0.2057, 0.4158, 0.6483], ["Sr", "2i", 0.237, 0.0115, 0.0595], ["Sr", "2i", 0.3473, 0.5904, 0.1746], ["Sr", "2i", 0.3972, 0.845, 0.7383], ["Mo", "2i", 0.0783, 0.3563, 0.0252], ["Mo", "2i", 0.3802, 0.785, 0.4134], ["N", "2i", 0.0318, 0.5518, 0.8234], ["N", "2i", 0.0892, 0.8082, 0.9645], ["N", "2i", 0.15, 0.6729, 0.3989], ["N", "2i", 0.2694, 0.9491, 0.4584], ["N", "2i", 0.3476, 0.2991, 0.0514], ["N", "2i", 0.451, 0.1359, 0.783], ["N", "2i", 0.4672, 0.3465, 0.4223]], "relaxed_in": "r²SCAN", "starting_structure": "a measured one from the Crystallography Open Database"}, "values": {"electron_frohlich_coupling": null, "electron_polaron_binding_meV": null, "electron_polaron_mass_m_e": null, "hole_frohlich_coupling": 5.38, "hole_polaron_binding_meV": 248, "hole_polaron_mass_m_e": null, "mean_longitudinal_polar_phonon_meV": 42}, "ground_state": {"method": "r²SCAN", "program": "dft", "energy_above_hull_meV_per_atom": 0, "magnetic_order": "none"}, "notes_on_the_results": {"notes": ["ε∞ is 5.32 and ε₀ is 14.4, and 1/ε∞ − 1/ε₀, as a mean over directions, is 0.118. The longitudinal polar modes that screen most lie between 20 and 103 meV. One mean stands for them only roughly.", "Electrons, at the zone-boundary point k = (0.5, 0, 0.5): the conductivity mass is 1.5, and α uses ⟨√m⟩² = 1.5. Summed over the polar modes, α is 2.76, and with a mean phonon of 42 meV the length √(ħ/2mω) is 7.7 Å. The polaron is bound by 122 meV, and its mass is 2.9. By direction and band, the masses run from about 0.85 to 3.2 or more, so one mass stands for them only roughly. None of these numbers for the electrons counts as a value, since in r²SCAN another valley at the zone-boundary point k = (0.5, −0.5, 0), or a flat stretch of the band, lies within 0.05 eV of their edge, and the model leaves that out.", "Holes, at the zone-boundary point k = (0.5, 0, 0.5): the conductivity mass is 6.6, and α uses ⟨√m⟩² = 5.9. Summed over the polar modes, α is 5.38, and with a mean phonon of 42 meV the length √(ħ/2mω) is 3.9 Å. The polaron is bound by 248 meV, and its mass is 51. With the band's anisotropy, the coupling adds to the polaron's mass, to first order, as α = 6.85 would in a round band. By direction and band, the masses run from about 2.6 to 31 or more, so one mass stands for them only roughly. The polaron's mass counts as no value, since at so strong a coupling it rises steeply with any error in α, and the carrier may trap itself. Many carriers would lie further from the edge than the band was followed, so the conductivity mass and the polaron's mass are rough.", "Each band within 0.12 eV of an edge is calculated out to 0.4 Å⁻¹ from it, and interpolated smoothly between the calculated directions. The conductivity mass is from the carriers' mean squared speed in those bands, by Boltzmann's weights. Their kT is set to two fifths of the phonons' energy, so that a parabolic band's current would be carried at that energy.", "For the coupling and the range of masses, a band is taken as a parabola in each direction, which understates α and the polaron's mass where it flattens further out. Where it doesn't reach the phonons' energy, the parabola is fitted where it comes nearest to that, and is rough. In the coupling, a split-off band counts by its Boltzmann factor at 300 K, or is left out if it's over 0.04 eV away and flat in some direction. A polaron's mass is the conductivity mass times the factor that Feynman's whole solution gives for the ellipsoid that best fits its band.", "With so narrow a calculated gap, ε∞ and a light band's mass can be far off, and the polarons' values with them."]}, "run_times": {"this_property": ["r²SCAN DFPT Γ-point phonons, permittivity and Born charges with their ground state (28 atoms, 48 k-points, further k-points of its own for the field's response): 3.7 min on 16 vCPUs (AMD EPYC).", "r²SCAN single point with band energies (28 atoms, 24 k-points, bands at 189 k-points): 36 s on 16 vCPUs (Intel Xeon).", "r²SCAN single point with band energies, 2 runs (28 atoms, 24 k-points, bands at 7 k-points): 18 to 55 s each on 4 vCPUs.", "Together these used 74 vCPU-minutes."]}}